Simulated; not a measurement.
{"formula": "CuHgInTe3", "space_group": "Cm", "property": "lattice thermal conductivity", "of": {"temperature_K": 600}, "method": {"name": "the phonons' Boltzmann equation with three-phonon, four-phonon and isotope scattering but none by electrons, and wave-like tunnelling between branches, on forces from r²SCAN+rVV10", "program": "The DFT code, phono3py 4.13 and FourPhonon 1.3, with our own scripts for the force constants", "known_error": "In our tests near 300 K, some in PBEsol, crystals that were too anharmonic for this method or had imaginary modes came out at 0.3 to 4 times the measured value."}, "notes": ["The crystal is taken as perfectly ordered, and any mixing of its elements on one kind of site, as in a solid solution, would usually lower the conductivity, and greatly if their masses differ widely.", "An element's sites are numbered in the order in which the structure lists them.", "The supercells' electrons are smeared by 0.2 eV, which weakens any anomaly that comes from the Fermi surface.", "Wavevectors q are in the reciprocal axes of the conventional cell.", "The values leave out spin–orbit coupling.", "The remaining notes are on the crystal's structure and ground state.", "r²SCAN+rVV10 puts Cu's and Ag's filled d levels too high, so such a compound's gap is typically 0.6 to 1.1 eV too narrow, and can close."], "caution": "Some of these results are doubtful; see the notes after them.", "structure": {"cell": {"a": 14.804, "b": 4.451, "c": 6.318, "beta": 115.28}, "sites": [["Cu", "2a", 0, 0, 0], ["Hg", "2a", 0.3403, 0, 0.3237], ["In", "2a", 0.6626, 0, 0.6389], ["Te", "2a", 0.1544, 0, 0.9096], ["Te", "2a", 0.5006, 0, 0.2007], ["Te", "2a", 0.845, 0, 0.605]], "relaxed_in": "r²SCAN+rVV10", "starting_structure": "a calculated one, made by putting other elements into a structure from the Materials Project or the Crystallography Open Database and relaxing it with the learned potential PET-OMat"}, "values": {"conductivity_W_per_m_K": null}, "ground_state": {"method": "r²SCAN+rVV10", "program": "dft", "energy_above_hull_meV_per_atom": 4, "magnetic_order": "none"}, "notes_on_the_results": {"notes": ["The conductivity isn't settled, since in displacements as large as thermal motion's at 600 K the cubic forces are 33.4% of the harmonic ones, and we trust force constants of the lattice at rest only up to 30%. The fitted force constants give no imaginary phonon.", "Its phonons' widths are on average 8.9% of their frequencies, where we trust this perturbation theory only up to 8%. Without four-phonon scattering, whose calculated rates are unsure once they are so high, the mean width would be 5.3%. The solution itself came to 0.81 W/(m K), as a mean over directions. That and the figures below may be far off, and count as no values. In our tests, crystals that were too anharmonic mostly came out at 0.4 to 0.9 times their measured conductivities, but CuI at 4 times. The force constants were fitted to the forces in 244 randomly displaced supercells, without the long-range forces of Born charges, which need a gap.", "By direction, the solution came to 0.74 W/(m K) along a, 0.93 along b and 0.75 along c.", "In r²SCAN+rVV10 the crystal has no gap, or one of under 0.1 eV. Heat that electrons carry, which is most of a good metal's, is left out, and so is their scattering of phonons. In our test, InAs, InSb and black phosphorus, whose calculated gaps are under 0.1 eV, came within 13% of their measured conductivities. Cu, TiC and θ-TaN came within 15% of the lattice's part in published calculations that have that scattering, but W was 4 times as high. Al was about 2 to 3.5 times as high as published even without it. TiN, HfN, TaC and NbC, which were checked for their high values, were 4 to 9 times as high as published lattice parts.", "The heat capacity is 1.31 MJ/(m³ K). In displacements as large as classical thermal motion's, the cubic forces are 33% of the harmonic ones. The strongest bonds set that figure, which says little of a loosely held atom. Over all the modes, most of which carry little heat, the phonons' widths are on average 8.9% of their frequencies, and would be 5.3% without four-phonon scattering. Four-phonon collisions make 38% of the scattering of those that carry the heat.", "Half of the heat is carried by phonons below 17 cm⁻¹, and nine tenths below 66, in a spectrum that reaches 182. Half is carried by free paths of over 37 nm, in modes that hold 0.34% of the heat capacity. Half is carried by phonons that are faster than 1.6 km/s, and half by those that live longer than 24 ps. These medians follow whichever modes still carry the heat, so more scattering can raise them.", "By frequency, in steps of 10 cm⁻¹ from zero, the shares of the heat are 21, 36, 11, 7, 8, 5, 4, 3 and 2%, with 3% above 90. By branch, counted from the lowest at each wavevector, the first 6 carry 27, 29, 14, 8, 4 and 4%, and the other 12 together 14%.", "These are the 8 modes with the largest shares of the heat on this mesh of 2,210 wavevectors, each with its number of equivalent wavevectors, its frequency, speed and lifetime, and their joint share: branch 1 at q = (2/13, 0, −1/13), ×2, 7 cm⁻¹, 1.8 km/s, 230 ps, 3.5%; branch 3 at q = (2/13, 0, −1/13), ×2, 15 cm⁻¹, 3.3 km/s, 60 ps, 3.2%; branch 1 at q = (3/65, 0, 1/13), ×2, 7 cm⁻¹, 1.6 km/s, 210 ps, 2.7%; branch 3 at q = (1/5, 0, 0), ×2, 17 cm⁻¹, 3.2 km/s, 48 ps, 2.7%; branch 2 at q = (1/5, 0, 0), ×2, 9 cm⁻¹, 1.8 km/s, 130 ps, 2.3%; branch 3 at q = (3/65, 0, 1/13), ×2, 17 cm⁻¹, 3.3 km/s, 37 ps, 2.2%; branch 2 at q = (3/65, 1/17, 1/13), ×4, 13 cm⁻¹, 1.9 km/s, 68 ps, 2.1%; branch 2 at q = (0, 1/17, 0), ×2, 8 cm⁻¹, 1.8 km/s, 130 ps, 2.1%. The modes nearest Γ also stand for the longer waves that the mesh misses, so their shares, and those of the lowest frequencies, depend on the mesh. The four-phonon rates are sampled at random, so the lifetime and share of a mode that is scattered mostly that way can be far off.", "It would be 65% higher without four-phonon scattering, the same with one isotope of each element, and 1% lower by relaxation times, which treat every collision as resisting the flow. Tunnelling between modes gives 13% of it, or 0.10 W/(m K), which is left out of the shares of the heat above. Our own correction for the longest sound waves, which phono3py's mesh samples poorly, gives 14% of the conductivity. In grains of 100 nm, whose walls scatter every phonon, it is 0.56 W/(m K), or 69% as much. Of the heat in those grains, tunnelling aside, half is carried below 29 cm⁻¹ and nine tenths below 75, and the lowest three branches carry 54%. With the bulk crystal's tunnelling, the conductivity within such a grain is 0.48 W/(m K) along a, 0.73 along b and 0.46 along c. Tunnelling isn't calculated again for the mean values without four-phonon scattering, with one isotope of each element and in grains, but is held at 0.10 W/(m K).", "By the fitted force constants, the lowest optical mode at Γ is 27 cm⁻¹, moving the atoms mostly along b, with 49% of its kinetic energy on Hg and 33% on Te (15% on Te2); and the lowest mode of the waves that double the cell, at the zone-boundary point q = (1, 0, 0), is 20 cm⁻¹, moving the atoms mostly along b, with 74% of its kinetic energy on Hg and 26% on Te (25% on Te3). Under 40 cm⁻¹ the fit can be off by tens of cm⁻¹, and can hide a weak instability.", "At 600 K its phonons are strongly damped. Heat then also shifts their frequencies, which is left out, and can change the value by a third or more.", "A separate calculation of its harmonic spectrum, by frozen waves, found no imaginary mode at its own wavevectors."]}, "run_times": {"this_property": ["Drawing of randomly displaced supercells: 1 s on 4 vCPUs (AMD EPYC).", "r²SCAN+rVV10 single point, 248 runs: from 11 s (18 atoms, 36 k-points) to 46 s (30 atoms, 60 k-points) on 16 vCPUs (AMD EPYC), summing to 1.7 h.", "phono3py and FourPhonon, phonon Boltzmann transport with three-phonon scattering and randomly sampled four-phonon processes, after a fit of force constants to given forces (6 atoms, 2,210 three-phonon q-points): 6.2 min on 16 vCPUs (AMD EPYC).", "Together these used 28 vCPU-hours."]}}